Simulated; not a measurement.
{"formula": "InGa3Sb4", "space_group": "P-43m", "property": "second-order optical susceptibility", "method": {"name": "r²SCAN perturbation theory to third order, for the electrons at low frequency with the ions held, on the structure from r²SCAN+rVV10", "program": "The DFT code, with our own scripts for the figures over directions", "known_error": "The error of these figures isn't known, since our tests against measurement counted no such run."}, "notes": ["The response has local fields but no excitons, and keeps r²SCAN's own gap, which is about 0.2 eV on its k-mesh, though a mesh can miss the band edges.", "A direction in square brackets is a lattice vector's.", "The remaining notes are on the crystal's structure and ground state.", "With spin–orbit coupling a gap in r²SCAN+rVV10 is usually too narrow, so it needn't be nearer the real one than the gap without."], "caution": "Some of these results are doubtful; see the notes after them.", "values": {"powder_d_pm_per_V": null, "largest_d_with_pump_and_harmonic_polarised_alike_pm_per_V": null}, "structure": {"cell": {"a": 6.211}, "sites": [["In", "1a", 0, 0, 0], ["Ga", "3c", 0, 0.5, 0.5], ["Sb", "4e", 0.2583, 0.2583, 0.2583]], "relaxed_in": "r²SCAN+rVV10", "starting_structure": "an ordered model of a disordered alloy, made by putting other elements into a structure from the Materials Project or the Crystallography Open Database and relaxing it with the learned potential PET-OMat"}, "ground_state": {"method": "r²SCAN+rVV10", "program": "dft", "energy_above_hull_meV_per_atom": 14, "magnetic_order": "none"}, "notes_on_the_results": {"notes": ["This run failed a check, so its figures are only in these notes, as calculated, and aren't given as values. In r²SCAN+rVV10 the gap is only 0.19 eV, which is too small for us to rely on a response of third order. In r²SCAN+rVV10 the least direct gap is only 0.19 eV, which is too small for us to rely on a response of third order.", "d = χ⁽²⁾/2 in pm/V, with x, y and z along a, b and c: d₁₄ = +697, and symmetry gives the rest.", "Kurtz and Perry's root mean square over orientations, as for a powder, is 589 pm/V. With the pump and its harmonic polarised alike, d reaches 805 pm/V, along [111].", "The electrons' refractive index at low frequency is 4.049. Miller's ratio, the powder's d over the cube of the mean susceptibility of 15.4, is 0.162 pm/V. The run bounds its own numerical error at 0.90 pm/V in an entry of d.", "Spin–orbit coupling, which this response leaves out, closes the crystal's calculated gap, and if it closes the real one these values don't hold.", "The remaining notes are on the crystal's structure and ground state.", "In r²SCAN+rVV10, a gap as narrow as this crystal's is often half the real one, or less."]}, "run_times": {"this_property": ["r²SCAN DFPT Raman tensors and χ⁽²⁾ with their ground state (8 atoms, 4×4×4 k-mesh, 9×9×9 k-mesh for the density and further k-points of its own for the field's response): 9.2 min on 16 vCPUs (AMD EPYC)."]}}